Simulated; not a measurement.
{"formula": "C15H14N4O", "space_group": "P-1", "property": "orbital make-up of the electronic states", "method": {"name": "r²SCAN+rVV10, with Löwdin's projections of the states", "program": "our DFT code", "known_error": "In our tests on 61 crystals, our DFT code and VASP agreed within 0.05 eV on a centre and 1 point on a share nine times in ten, but another choice of orbitals often changes a share by 10 to 60% of itself, and typically moves a centre by 0.1 eV, or by 0.3 for an early metal's d and 0.7 for a metal's p."}, "notes": ["Our DFT code projects the states on free atoms' orbitals, made orthogonal by Löwdin's method, and our own script averages over energy, so counts and shares are approximate.", "A shell's centre is the mean energy of the middle 80% of its filled states, over all its element's atoms, and its marks are the means around their 10% and 90% points. Its count includes its share of the bonds, so a formally empty shell has one too.", "What a shell has below the lowest energy that is counted, as in the 2s bands of N, O and F, is left out, so its count can be short.", "Energies are from the valence-band top, and states are counted down to −12 eV. A shell may have gaps between its marks, so its centre is a mean and needn't be a level. Weight in a distant band can pull a mark far out, and the centre too.", "The shares of the highest filled and the lowest empty state are means over any states that are degenerate with them. Those within 0.3 eV can differ, since a flatter band nearby can outweigh that state.", "The rest of the states lies in shells that aren't named, such as most elements' outer s, or in no orbital, as between the atoms.", "The remaining notes are on the crystal's structure and ground state.", "In a crystal of molecules, the gap in r²SCAN+rVV10 was typically 35 to 45% narrower than by G₀W₀ in our tests."], "values": {"filled_shells": {"C 2p": {"electrons_per_atom": 2.7, "centre_eV": -5.11, "lower_mark_eV": -9.5, "upper_mark_eV": -1.3}, "H 1s": {"electrons_per_atom": 0.6, "centre_eV": -6.01, "lower_mark_eV": -10.0, "upper_mark_eV": -3.4}, "O 2p": {"electrons_per_atom": 3.8, "centre_eV": -5.62, "lower_mark_eV": -8.4, "upper_mark_eV": -1.9}, "N 2p": {"electrons_per_atom": 3.6, "centre_eV": -4.8, "lower_mark_eV": -9.2, "upper_mark_eV": -0.9}}, "shares_within_0.3_eV_of_the_valence_band_top_percent": {"C 2p": 55, "N 2p": 38, "O 2p": 4, "H 1s": 1, "the rest": 3}, "shares_within_0.3_eV_of_the_conduction_band_bottom_percent": {"C 2p": 82, "N 2p": 9, "H 1s": 1, "O 2p": 1, "the rest": 8}, "shares_of_the_highest_filled_state_percent": {"C 2p": 54, "N 2p": 39, "O 2p": 4, "H 1s": 1, "the rest": 2}, "shares_of_the_lowest_empty_state_percent": {"C 2p": 87, "N 2p": 3, "H 1s": 1, "O 2p": 1, "the rest": 8}}, "structure": {"cell": {"a": 6.492, "b": 9.189, "c": 10.799, "alpha": 100.27, "beta": 100.74, "gamma": 96.55}, "sites": [["C", "2i", 0.0293, 0.404, 0.1189], ["C", "2i", 0.0288, 0.5471, 0.1869], ["C", "2i", 0.0267, 0.1298, 0.7602], ["C", "2i", 0.0257, 0.241, 0.5737], ["C", "2i", 0.0637, 0.3119, 0.4751], ["C", "2i", 0.1245, 0.1023, 0.8783], ["C", "2i", 0.1505, 0.2482, 0.7068], ["C", "2i", 0.1592, 0.4052, 0.7883], ["C", "2i", 0.1716, 0.9503, 0.2982], ["C", "2i", 0.1755, 0.8417, 0.4751], ["C", "2i", 0.16, 0.6951, 0.9267], ["C", "2i", 0.2525, 0.4123, 0.465], ["C", "2i", 0.3479, 0.5048, 0.8356], ["C", "2i", 0.3486, 0.6488, 0.9042], ["C", "2i", 0.3726, 0.2095, 0.7023], ["H", "2i", 0.1358, 0.7049, 0.7083], ["H", "2i", 0.1761, 0.3687, 0.0999], ["H", "2i", 0.1762, 0.6248, 0.2205], ["H", "2i", 0.1604, 0.8077, 0.9782], ["H", "2i", 0.2096, 0.4873, 0.4], ["H", "2i", 0.2432, 0.0604, 0.1586], ["H", "2i", 0.3284, 0.4802, 0.5594], ["H", "2i", 0.368, 0.3471, 0.4292], ["H", "2i", 0.3582, 0.0969, 0.6465], ["H", "2i", 0.4355, 0.0919, 0.301], ["H", "2i", 0.4648, 0.2142, 0.799], ["H", "2i", 0.4594, 0.2857, 0.6563], ["H", "2i", 0.4969, 0.4711, 0.82], ["H", "2i", 0.4964, 0.7253, 0.9397], ["O", "2i", 0.2793, 0.935, 0.4148], ["N", "2i", 0.112, 0.7307, 0.6199], ["N", "2i", 0.2115, 0.0832, 0.9771], ["N", "2i", 0.2639, 0.826, 0.5918], ["N", "2i", 0.2831, 0.0523, 0.2526]], "relaxed_in": "r²SCAN+rVV10", "starting_structure": "a measured one from the Crystallography Open Database"}, "ground_state": {"method": "r²SCAN+rVV10", "program": "our DFT code", "energy_above_hull_meV_per_atom": 225, "magnetic_order": "none"}, "notes_on_the_results": {"notes": ["The remaining notes are on the crystal's structure and ground state.", "Its volume ends 6% smaller than in the measured structure from which it began. The calculation leaves out thermal and zero-point expansion."]}, "run_times": {"this_property": ["Our DFT code, r²SCAN+rVV10 single point with density of states (68 atoms, 36 k-points, 378-point k-mesh for the density of states): 8.4 min on 16 vCPUs (Intel Xeon)."]}}